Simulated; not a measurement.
{"formula": "Ba2TeSe2", "space_group": "I4/mmm", "property": "Seebeck coefficient against doping and temperature", "of": {"carriers": "electrons"}, "method": {"name": "Boltzmann equation at a constant relaxation time, on r²SCAN's bands with spin–orbit coupling and without rVV10", "program": "The DFT code and BoltzTraP2 26.3.1", "known_error": "In our only tests with gaps over 1 eV in r²SCAN, on three oxides and TiCoSb, whose gaps reach 2.2 eV, it fell short of all 14 measured coefficients, typically by a third. Our checks add no k-points between the lines that a note describes, so a value can occasionally be off by several times what they show, above all where many bands cross near an edge, as in a supercell."}, "notes": ["Each mass is that of one parabolic band with as many electrons and the same conductivity or Seebeck coefficient.", "The values without an axis are for grains of all orientations side by side.", "While one sign of carrier conducts, the coefficient depends on how the relaxation time changes with energy, and not on its length. The second set of values has scattering in proportion to the density of states, which in doped crystals missed measurements by more, nearly always falling short, and sometimes had the wrong sign.", "Doping only moves the Fermi level in the static crystal's bands, which is crude at 10²¹ per cm³. Phonon drag and polarons are left out, and whether the crystal can be so doped or so heated isn't calculated.", "The remaining notes are on the crystal's structure and ground state.", "The gap in r²SCAN+rVV10 is typically 20 to 30% too narrow, by our tests."], "caution": "Some of these results are doubtful; see the notes after them.", "values": {"net_doping_per_cm3": [1e+18, 1e+19, 1e+20, 1e+21], "seebeck_coefficient_microvolt_per_K": {"300 K": [-479, -286, -126, -37], "600 K": [-589, -392, -207, -75], "900 K": [-654, -456, -265, -114]}, "seebeck_coefficient_with_scattering_by_density_of_states_microvolt_per_K": {"300 K": [-414, -221, null, -10], "600 K": [-514, -318, -140, -24], "900 K": [-576, -378, -190, -45]}, "seebeck_coefficient_by_axis_microvolt_per_K": {"a": {"300 K": [null, null, null, -42], "600 K": [null, null, null, -83], "900 K": [-679, -482, -287, -119]}, "c": {"300 K": [-470, -277, -116, -33], "600 K": [-576, -380, -196, -71], "900 K": [-643, -445, -255, -111]}}, "conductivity_over_relaxation_time_1e18_per_ohm_m_s": {"300 K": [null, null, 5.7, 44], "600 K": [0.055, 0.55, 5.3, 42], "900 K": [0.05, 0.5, 4.8, 40]}, "conductivity_over_relaxation_time_by_axis_1e18_per_ohm_m_s": {"a": {"300 K": [null, null, null, 24], "600 K": [null, null, null, 23], "900 K": [0.022, 0.22, 2.3, 22]}, "c": {"300 K": [0.15, 1.5, 13, 84], "600 K": [0.12, 1.2, 11, 81], "900 K": [0.1, 1.0, 10, 76]}}, "undoped_seebeck_coefficient_microvolt_per_K": {"900 K": -245}, "undoped_seebeck_coefficient_with_scattering_by_density_of_states_microvolt_per_K": {"900 K": -544}, "undoped_seebeck_coefficient_by_axis_microvolt_per_K": {"a": {"900 K": null}, "c": {"900 K": -610}}, "undoped_conductivity_over_relaxation_time_1e18_per_ohm_m_s": {"900 K": 0.0015}, "undoped_conductivity_over_relaxation_time_by_axis_1e18_per_ohm_m_s": {"a": {"900 K": 0.00099}, "c": {"900 K": 0.0024}}, "undoped_carriers_of_each_sign_per_cm3": {"900 K": 1.9e+16}, "fermi_level_above_the_conduction_band_bottom_eV": {"300 K": [-0.08, -0.01, 0.08, 0.3], "600 K": [-0.22, -0.1, 0.04, 0.28], "900 K": [-0.39, -0.21, -0.02, 0.26]}, "conductivity_mass_in_electron_masses": {"300 K": [null, null, 0.49, 0.64], "600 K": [0.51, 0.51, 0.53, 0.67], "900 K": [0.57, 0.57, 0.58, 0.71]}, "seebeck_mass_in_electron_masses": {"300 K": [0.89, 0.91, 1.0, 1.2], "600 K": [1.0, 1.1, 1.1, 1.3], "900 K": [1.2, 1.2, 1.2, 1.4]}, "highest_power_factor_over_relaxation_time_1e10_W_per_m_K2_s": {"300 K": null, "600 K": 27, "900 K": 52}, "doping_at_that_power_factor_per_cm3": {"300 K": null, "600 K": 3e+20, "900 K": 1e+21}, "seebeck_coefficient_at_that_power_factor_microvolt_per_K": {"300 K": null, "600 K": -129, "900 K": -114}, "gap_of_these_bands_eV": 1.44}, "structure": {"cell": {"a": 4.527, "c": 16.624}, "sites": [["Ba", "4e", 0, 0, 0.3676], ["Te", "2a", 0, 0, 0], ["Se", "4e", 0, 0, 0.1709]], "relaxed_in": "r²SCAN+rVV10", "starting_structure": "a calculated one from the Alexandria database"}, "ground_state": {"method": "r²SCAN+rVV10", "program": "dft", "energy_above_hull_meV_per_atom": 30, "magnetic_order": "none"}, "notes_on_the_results": {"notes": ["The bands have a gap of 1.44 eV, against a gap of 1.54 eV without spin–orbit coupling.", "Within 0.3 eV of their bottom, the conduction bands have minima at the zone-boundary point k = (0, 0, 1) (one valley) and at the zone-boundary point k = (0, 0, 1) (one valley, 0.06 eV higher). Here k is in the reciprocal axes of the conventional cell. Valleys with a barrier of under 15 meV between them count as one. Where two bands cross, the interpolation can make the crossing look like a valley.", "The sums count the calculated bands' states within 1.2 eV of the band edges, with BoltzTraP2's limit on the Fermi function's argument (fd._FD_XMAX) set to 60. For the second set, our script finds the mean squared velocity at each energy in bins of 0.005 meV, on up to eight randomly shifted k-meshes.", "BoltzTraP2 interpolated the bands from 769 k-points that symmetry leaves distinct, and misses further points near the edges by about 1 meV. The crystal's lattice planes lie up to 8.3 Å apart, so each k-point near a band edge was put on a line of 12 across the zone, at right angles to those planes. As a check, the sums were repeated with lines of half as many, and with a Fourier series that is smoother from one line to the next, each time with other random shifts. That changes the given tables of Seebeck coefficients and conductivities by 5% or less, with a coefficient's size taken as at least 86 μV/K and at most 500. Any that it changes by over 5%, or doesn't give, is null, as is an axis's coefficient wherever its conductivity is. So is any mass or power factor that rests on one, or itself changes by over 10%, or whose best doping isn't settled.", "The undoped values hang on the gap, and the coefficient above all on the assumption that electrons and holes have the same relaxation time. At 900 K they hold only for a perfect crystal, since a real one's defects can outnumber so few carriers. At 300 and 600 K so few carriers cross the gap that they aren't given.", "The highest power factor is sought among the dopings of 10¹⁷ to 10²¹ per cm³ that give the coefficient the carriers' own sign, and leave the Fermi level within 0.5 eV of the gap. At 900 K it is still rising at one of those limits."]}, "run_times": {"this_property": ["r²SCAN single point, 2 runs (5 atoms): 6 s (75 k-points) and 6 s (243 k-points) on 4 vCPUs (AMD EPYC).", "r²SCAN single point with band energies, 3 runs (5 atoms, 75 k-points): from 7 s (bands at 16 k-points) to 11 s (bands at 56 k-points) on 4 vCPUs (AMD EPYC), summing to 25 s.", "r²SCAN+SOC single point with band energies, 2 runs (5 atoms, 75 k-points): 17 s (bands at 23 k-points) and 19 s (bands at 30 k-points) on 4 vCPUs (AMD EPYC).", "r²SCAN+SOC single point with band energies, 2 runs (5 atoms, 75 k-points): 15 s (bands at 121 k-points) and 19 s (bands at 139 k-points) on 16 vCPUs (AMD EPYC).", "r²SCAN+SOC single point with band energies, 3 runs (5 atoms, 75 k-points): from 2.6 min to 2.6 min (both of those: bands at 167 k-points) on 4 vCPUs (Intel Xeon), summing to 7.9 min.", "BoltzTraP2, band interpolation and Boltzmann transport, 3 runs (5 atoms, 8 bands): from 16 s to 27 s (both of those: 769 irreducible k-points) on 4 vCPUs (AMD EPYC), summing to 65 s.", "BoltzTraP2, band interpolation and search for valleys (5 atoms, 8 bands, 273 irreducible k-points): 8 s on 4 vCPUs (Intel Xeon).", "Together these used 50 vCPU-minutes."]}}